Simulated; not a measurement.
{"title": "CH₂F₂ breaking its C–F bond, on bare amorphous InGaZnO₄", "sort": "an etchant's dissociation", "process": "chemical etching, by neutral molecules or atoms in a vacuum, with no ions, light or solvent", "equation": "the surface + CH₂F₂(g) → CH₂F (on 1 O) + F (on 2 Zn)", "notation": "A star marks an atom that is bound to the rest of the solid, a dot a dangling bond, and (g) one molecule or atom in the gas.", "surface": "bare amorphous InGaZnO₄.", "molecules": ["CH₂F₂, difluoromethane"], "series": [{"series": "A molecule breaks one of its bonds on a bare surface (the surface: bare amorphous InGaZnO₄)", "what_changes": "the etchant", "here": "CH₂F₂"}, {"series": "A molecule breaks one of its bonds on a bare surface (the etchant: CH₂F₂)", "what_changes": "the surface and its site", "here": "bare amorphous InGaZnO₄"}], "method": {"slab": "The slab was cut from a glass that the learned potential PET-MAD-S 1.6 quenched from the melt, and that r²SCAN+rVV10 relaxed to zero stress. Its lower part is held, and carries three split water molecules. That potential placed the water, and annealed the slab, and r²SCAN+rVV10 then chose among several forms. For this record DFT relaxed all but the 49 held atoms of the slab's 93 (Ga₁₂In₁₂Zn₁₂H₆O₅₁), in a periodic cell of 10.83 by 10.76 Å at 88° (1.16 nm²) that is 27.5 Å high. The cell's sides and the held atoms' places were set beforehand, with our DFT code, another plane-wave PAW code.", "dft": "Plane-wave PAW DFT in VASP 6.6.1, with a cutoff of 500 eV, the Γ point alone, Gaussian smearing of 0.01 eV and a dipole correction. Each gas is one molecule in a box, at the same cutoff. The PAW datasets are VASP's C_GW_new, F_GW_new, Ga_d, H_GW, In_d, O_GW_new and Zn_GW, whose projectors are applied in real space on slabs. Structures were converged on r²SCAN+rVV10's own forces, to 0.03 eV/Å unless a doubt says otherwise, by our optimiser, in which a learned potential only chooses the next point. Each energy is then a single point from a fresh start, with its total moment held at a whole number. Where a closed shell on a slab had orbitals that polarise easily, or a narrow gap, a start with opposed moments was tried too, and a triplet if that won, if the gap was narrow or, in r²SCAN+rVV10, if one atom had filled and empty levels close together. A molecule with a small gap was tried at other total moments. Other methods began from r²SCAN+rVV10's moments, and on a slab kept an open shell's total. The lowest state is given, and that search can miss a lower one. The values in HSE06-D3(BJ), rev-vdW-DF2 and RPBE are such single points on r²SCAN+rVV10's structures, and not those methods' own minima or saddles. RPBE has no dispersion term, so can put a state that dispersion binds, as it does a large adsorbed molecule, far too high. Short launches in RPBE start each run, seed its spins, and print the charges of r²SCAN+rVV10's orbitals, which they then hold still. Their energies and forces, of which VASP can warn, aren't used. HSE06's exact exchange is on VASP's coarser grid (PRECFOCK = Fast), which by an estimate puts about 1% of such cases off by 0.02 to 0.05 eV, or over 10% of a small value.", "search": "Paths were searched with the potential PET-MAD (PET-MAD-S 1.6, learned from r²SCAN without spin), with D3(BJ) added. From 16 choices of reacting atoms it relaxed 112 poses with the bonds half made, tried to climb from 16 of them to saddles, and drove the bonds from 10 other starts, and found 23 paths, repeats included. The choices were of these sorts: with F drawn to In and C to O; with F drawn to Ga and C to O; with F drawn to Zn and C to O. 8 of the lowest paths were then tried in DFT. Each saddle has a negative curvature in DFT, and was followed down on both sides. A lower path, or another reaction altogether, may exist. Any barrier between the gas and the path's start wasn't searched for in DFT. Beside those counts, a second search from 40 new starts, with another learned potential, offered DFT two further paths. The lowest product was sought from poses of the whole gas, and then by 204 relaxations in another learned potential, with the fragments set down at random sites or as in like cases' products. DFT relaxed 4 of the forms that those searches gave. The times that are listed leave out those searches' runs on the potentials. ", "zero_point_terms": "They are harmonic, from the vibrations of 13 atoms at and around the reacting bonds, with all the others held. DFT's are from central differences of 0.03 Å, which soften the turning of an X–H, so that a free H₂'s or HF's reads up to about 200i cm⁻¹. "}, "known_errors": ["This sort of step hasn't been checked against measurements. Where 17 saddles from the same search were set against experiments, mostly for small molecules on silicon and metals, r²SCAN+rVV10's energy from the gas was off by 0.38 eV on average (70% of their mean size), and too low in 16. These checks, and any counts of repeated searches, are from calculations in our DFT code, another code. The quickest 26 of 28 steps that were searched afresh in both codes had the same sort of outcome, though in one a search found only a part of the path. Their r²SCAN+rVV10 barriers and other energies differed by a mean 0.018 eV (under 2%), and by at most 0.05 eV but for two reaction energies (0.13 and 0.28 eV), whose searches probably found different products. The other 2 weren't compared.", "In a random 44 steps with a whole barrier, a harder search from another seed moved that by a mean 0.04 eV (3%), and lowered no highest saddle by over 0.05 eV, but in two it found only a barrier 0.3 or 0.5 eV (5 or 48%) higher. Of eight with a partial or stray path, it lowered one by 1.05 eV (75% of those barriers' mean). Of 11 with no barrier, it gave a saddle in one. ", "Energies are electronic ones, extrapolated to no smearing, with no zero-point, thermal or entropy terms and no spin–orbit coupling. They hold for this slab and coverage, and the slab's size wasn't varied for this case.", "The usual search tries only some starts, at nearby pairs of sites, so for a dissociation it can miss a much easier route, such as an attack from another side or by a farther atom."], "doubts": ["This is one patch of 1.2 nm² of one glass, whose sites differ from each other and from other patches'."], "reacting_bonds": {"mechanism_searched": "One C–F bond parts. The halves were drawn towards open atoms of the surface, but are free to end anywhere, or to part further.", "site_and_mechanism": "with F drawn to Zn and C to O", "bonds_to_break": ["F97–C94"], "pairs_that_the_search_drew_together": ["Zn62–F97", "O82–C94"]}, "outcome": "One saddle was found on the path. The lowest product found with no other bond of the gas parted is CH₂F (on 1 O and 1 Zn) + F (on 1 Ga). At the saddle O82–C94 is 2.12 Å and the angle O82–C94–F97 is 156°, so O82 attacks from behind the bond. ", "values": [{"quantity": "barrier", "definition": "The energy of the saddle less that of the adsorbed complex. The path itself starts 0.10 eV above the latter, and no barrier between those two was calculated.", "eV": {"r²SCAN+rVV10": 0.99, "HSE06-D3(BJ)": 1.09, "rev-vdW-DF2": 0.91, "RPBE": 0.97}, "agreement": "The slab's 3 methods with dispersion span 0.18 eV, or 18% of r²SCAN+rVV10's value.", "zero_point_term_to_add_eV": {"r²SCAN+rVV10": -0.04}}, {"quantity": "saddle's energy from the gas", "definition": "The energy of the saddle less that of the reactants apart. It's negative where the saddle lies below the gas's level.", "eV": {"r²SCAN+rVV10": 0.11, "HSE06-D3(BJ)": 0.36, "rev-vdW-DF2": 0.24, "RPBE": 0.85}, "agreement": "The slab's 3 methods with dispersion agree on the sign, and span 0.25 eV, or 227% of r²SCAN+rVV10's value. RPBE, without dispersion, has the same sign as r²SCAN+rVV10.", "zero_point_term_to_add_eV": {"r²SCAN+rVV10": 0.0}}, {"quantity": "reverse barrier", "definition": "The energy of the saddle less that of the path's end.", "eV": {"r²SCAN+rVV10": 1.97, "HSE06-D3(BJ)": 2.15, "rev-vdW-DF2": 1.8, "RPBE": 1.92}, "agreement": "The slab's 3 methods with dispersion span 0.35 eV, or 18% of r²SCAN+rVV10's value.", "zero_point_term_to_add_eV": {"r²SCAN+rVV10": -0.04}}, {"quantity": "adsorption energy", "definition": "The energy of the adsorbed complex less that of the reactants apart. It's negative where the gas binds, before it reacts. Only places near the reacting sites were searched.", "eV": {"r²SCAN+rVV10": -0.88, "HSE06-D3(BJ)": -0.73, "rev-vdW-DF2": -0.67, "RPBE": -0.11}, "agreement": "The slab's 3 methods with dispersion agree on the sign, and span 0.21 eV, or 24% of r²SCAN+rVV10's value. RPBE, without dispersion, has the same sign as r²SCAN+rVV10.", "zero_point_term_to_add_eV": {"r²SCAN+rVV10": 0.04}}, {"quantity": "reaction energy", "definition": "The energy of the path's end less that of the reactants apart. It's negative where the step releases energy. The product is the minimum in which this path ends, and may not be the lowest.", "eV": {"r²SCAN+rVV10": -1.87, "HSE06-D3(BJ)": -1.79, "rev-vdW-DF2": -1.56, "RPBE": -1.06}, "agreement": "The slab's 3 methods with dispersion agree on the sign, and span 0.31 eV, or 17% of r²SCAN+rVV10's value. RPBE, without dispersion, has the same sign as r²SCAN+rVV10.", "zero_point_term_to_add_eV": {"r²SCAN+rVV10": 0.04}}, {"quantity": "reaction energy to the lowest product found", "definition": "The energy of the same bond's splitting, to the lowest product of a separate search over sites and conformers, which a learned potential proposed and DFT relaxed. No path to that product is given. This case's series take this value. In it C94 is bonded to H95, H96, O66 and F98; F97 is bonded to Ga81. The lowest product also has O66–Ga81 parted, which its energy includes.", "eV": {"r²SCAN+rVV10": -2.2, "HSE06-D3(BJ)": -2.09, "rev-vdW-DF2": -1.88, "RPBE": -1.35}, "agreement": "The slab's 3 methods with dispersion agree on the sign, and span 0.32 eV, or 15% of r²SCAN+rVV10's value. RPBE, without dispersion, has the same sign as r²SCAN+rVV10."}], "rate_constants": {"about": "log₁₀ of rates in s⁻¹ over one saddle at one site, by harmonic transition-state theory. Each takes its method's energies, and r²SCAN+rVV10's quantum vibrations of the atoms that the zero-point terms cover, with those under 50 cm⁻¹ raised to that. The spread is that of the methods with dispersion. It isn't the whole error, since tunnelling, other paths, anharmonic motion and the other atoms' entropy are left out. None is given where a barrier is too low for the theory, or from a molecule that the method binds by under 3kT. They haven't been checked against measurements, and aren't rates of growth or etching.", "tables": [{"of": "From the gas over the saddle. It's for a free site and an ideal gas at 1 Torr, and holds while adsorbed molecules mostly desorb again. None is given where they would mostly fill the site.", "rates": [{"celsius": 25, "log10_per_second": {"r²SCAN+rVV10": null, "HSE06-D3(BJ)": null, "rev-vdW-DF2": -3.2, "RPBE": -13.6}}, {"celsius": 250, "log10_per_second": {"r²SCAN+rVV10": 0.2, "HSE06-D3(BJ)": -2.3, "rev-vdW-DF2": -1.2, "RPBE": -7.1}, "spread_in_decades": 2.5}, {"celsius": 600, "log10_per_second": {"r²SCAN+rVV10": 0.9, "HSE06-D3(BJ)": -0.5, "rev-vdW-DF2": 0.1, "RPBE": -3.4}, "spread_in_decades": 1.4}]}, {"of": "From the adsorbed complex over the saddle. The molecule can desorb instead, so this doesn't rank gases by how readily they react.", "rates": [{"celsius": 25, "log10_per_second": {"r²SCAN+rVV10": -3.7, "HSE06-D3(BJ)": -5.4, "rev-vdW-DF2": -2.5, "RPBE": null}, "spread_in_decades": 2.9}, {"celsius": 250, "log10_per_second": {"r²SCAN+rVV10": 3.2, "HSE06-D3(BJ)": 2.3, "rev-vdW-DF2": 4.0, "RPBE": null}, "spread_in_decades": 1.7}, {"celsius": 600, "log10_per_second": {"r²SCAN+rVV10": 7.0, "HSE06-D3(BJ)": 6.4, "rev-vdW-DF2": 7.4, "RPBE": null}, "spread_in_decades": 1.0}]}, {"of": "Backwards from the path's end over the saddle.", "rates": [{"celsius": 25, "log10_per_second": {"r²SCAN+rVV10": -20.1, "HSE06-D3(BJ)": -23.2, "rev-vdW-DF2": -17.3, "RPBE": -19.2}, "spread_in_decades": 5.9}, {"celsius": 250, "log10_per_second": {"r²SCAN+rVV10": -6.0, "HSE06-D3(BJ)": -7.7, "rev-vdW-DF2": -4.3, "RPBE": -5.4}, "spread_in_decades": 3.4}, {"celsius": 600, "log10_per_second": {"r²SCAN+rVV10": 1.6, "HSE06-D3(BJ)": 0.6, "rev-vdW-DF2": 2.6, "RPBE": 1.9}, "spread_in_decades": 2.0}]}]}, "states": {"about": "All of these are r²SCAN+rVV10's, unless a key names another method. An atom's number is its place in the cell, and a bonded neighbour is any atom within about 1.3 times the sum of the covalent radii, which at a saddle can be a mere contact. Energies count from the surface before the step, with any arriving gas far away. An imaginary wavenumber is from DFT's curvature along a direction that the optimiser's model gave, so its size is roughly a lower limit. Stiff vibrations are the harmonic ones above 1300 cm⁻¹, of the atoms around the reacting bonds alone. A slab's gap and edges are those of the whole thin slab at its k-points, surface states and underside included, so they aren't the material's own. Where a molecule has no bound empty level, its LUMO is a state of its box. The dipole is the whole cell's, and is positive where its positive end is on top. Bader's charges are from VASP's smooth valence density, in basins that critic2 found, and in tests lay up to 0.23 e from those of our DFT code (about 6% of Si's, and 10% of H's). ", "in_order": [{"state": "the surface before the step", "is": "a minimum", "bonded_neighbours_Å": {"Zn62": "O74 1.87, O71 1.90, O80 1.94", "O82": "Ga84 1.78, In63 2.01"}, "bader_charges_e": {"Zn62": 1.25, "O82": -1.15}, "gap_eV": {"r²SCAN+rVV10": 1.92, "HSE06-D3(BJ)": 2.99}, "band_edges_from_the_vacuum_eV": {"r²SCAN+rVV10": {"highest_filled": -7.24, "lowest_empty": -5.32}, "HSE06-D3(BJ)": {"highest_filled": -8.03, "lowest_empty": -5.04}}, "dipole_e_Å": -1.21}, {"state": "the arriving gas", "is": "a molecule of CH₂F₂", "lengths_Å": {"F97–C94": 1.36}, "stiff_vibrations_per_cm": [1437, 1518, 3028, 3103], "bonded_neighbours_Å": {"C94": "H95 1.09, H96 1.09, F97 1.36, F98 1.36", "F97": "C94 1.36"}, "bader_charges_e": {"C94": 1.16, "F97": -0.67}, "homo_lumo_gap_eV": {"r²SCAN+rVV10": 8.4, "HSE06-D3(BJ)": 9.16}}, {"state": "the adsorbed complex", "is": "a minimum off the path, the lowest that was found with the gas whole, which may lie at another site", "energy_eV": -0.88, "lengths_Å": {"F97–C94": 1.37, "F98–Zn62": 2.24, "F97–In63": 2.91}, "stiff_vibrations_per_cm": [1419, 1505, 3070, 3178], "bonded_neighbours_Å": {"Zn62": "O74 1.89, O71 1.91, O80 1.96, F98 2.24", "In63": "O76 1.98, O82 2.02, O68 2.07, O72 2.30", "C94": "H96 1.09, H95 1.09, F97 1.37, F98 1.41", "F97": "C94 1.37", "F98": "C94 1.41, Zn62 2.24"}, "bader_charges_e": {"Zn62": 1.29, "In63": 1.82, "C94": 1.01, "F97": -0.68, "F98": -0.68, "sum over the atoms from the gas": -0.01}, "gap_eV": {"r²SCAN+rVV10": 2.03, "HSE06-D3(BJ)": 3.15}, "dipole_e_Å": -0.82, "other_bonds_since_the_reactants": "Zn62–F98 formed"}, {"state": "the path's start", "is": "a minimum", "energy_eV": -0.78, "lengths_Å": {"F97–C94": 1.42, "Zn62–F97": 2.2, "O82–C94": 3.23}}, {"state": "the saddle", "is": "a saddle", "energy_eV": 0.11, "lengths_Å": {"F97–C94": 1.95, "Zn62–F97": 1.93, "O82–C94": 2.12}, "imaginary_wavenumber_per_cm": 391, "stiff_vibrations_per_cm": [1493, 3090, 3294], "bonded_neighbours_Å": {"Zn62": "F97 1.93, O74 1.94, O71 1.95, O80 2.03", "O82": "Ga84 1.82, In63 2.06", "C94": "H95 1.08, H96 1.08, F98 1.29", "F97": "Zn62 1.93"}, "bader_charges_e": {"Zn62": 1.34, "O82": -1.14, "C94": 0.8, "F97": -0.69, "sum over the atoms from the gas": -0.09}, "gap_eV": {"r²SCAN+rVV10": 1.99, "HSE06-D3(BJ)": 3.12}, "dipole_e_Å": -1.13}, {"state": "the path's end", "is": "a minimum", "energy_eV": -1.87, "lengths_Å": {"F97–C94": 4.36, "Zn62–F97": 1.96, "O82–C94": 1.41}, "stiff_vibrations_per_cm": [1424, 1518, 3023, 3094], "bonded_neighbours_Å": {"Zn62": "O74 1.94, O71 1.98, O80 2.03, F97 1.96", "O82": "C94 1.41, Ga84 1.90, In63 2.15", "C94": "H96 1.09, H95 1.09, F98 1.37, O82 1.41", "F97": "Zn62 1.96, Zn73 2.03"}, "bader_charges_e": {"Zn62": 1.34, "O82": -1.23, "C94": 1.09, "F97": -0.76, "sum over the atoms from the gas": -0.17}, "gap_eV": {"r²SCAN+rVV10": 1.72, "HSE06-D3(BJ)": 2.86}, "dipole_e_Å": -1.03, "other_bonds_since_the_reactants": "Zn73–F97 formed"}]}, "structures": {"about": "Positions in Å of the reacting groups and the atoms that hold them, with the vacuum along +z. The minima and saddles are r²SCAN+rVV10's. The slab is periodic in its plane, so two bonded atoms may be printed a cell apart.", "the path's start": "Zn62 9.04 0.11 15.56; In63 12.80 3.08 16.21; O71 7.17 -0.11 15.24; Zn73 11.34 -2.70 15.85; O74 9.40 1.96 15.39; O80 10.37 -1.17 14.88; O82 11.29 3.79 17.36; Ga84 10.74 5.03 16.19; C94 9.61 1.21 18.34; H95 10.17 2.04 17.90; H96 9.85 0.96 19.37; F97 9.89 0.04 17.59; F98 8.28 1.42 18.22", "the saddle": "Zn62 9.01 0.03 15.81; In63 12.86 3.09 16.13; O71 7.14 -0.17 15.31; Zn73 11.29 -2.69 15.89; O74 9.24 1.87 15.24; O80 10.35 -1.19 14.88; O82 11.35 3.75 17.37; Ga84 10.74 5.01 16.20; C94 10.39 1.93 17.86; H95 10.07 2.04 16.83; H96 11.33 1.55 18.22; F97 9.80 0.09 17.57; F98 9.57 2.31 18.78", "the path's end": "Zn62 9.11 0.06 15.82; In63 12.86 3.03 16.02; O71 7.21 -0.12 15.30; Zn73 11.10 -2.29 16.27; O74 9.37 1.94 15.44; O80 10.38 -1.11 14.75; O82 11.38 3.93 17.29; Ga84 10.75 5.19 16.01; C94 10.50 3.37 18.23; H95 9.80 2.68 17.75; H96 11.09 2.88 19.02; F97 10.06 -0.86 17.27; F98 9.78 4.39 18.79"}, "run_times": ["search for the step's paths with the learned potential PET-MAD and D3(BJ) (98 atoms): 1,179 s on 16 vCPUs (AMD EPYC).", "starts for a second search with the learned potential PET-MAD and D3(BJ) (98 atoms): 337 s on 8 vCPUs (AMD EPYC).", "searches for saddles and their ends with a learned potential, and not DFT (98 atoms): 56 s on one shared H100.", "single points on a second search's paths with the learned potential PET-MAD and D3(BJ) (98 atoms): 78 s on 4 vCPUs (AMD EPYC).", "r²SCAN+rVV10 relaxation in VASP, with the learned potential PET-MAD choosing the steps, 10 runs (93 to 98 atoms): 749 to 2,823 s each on 32 vCPUs (AMD EPYC, Intel Xeon).", "r²SCAN+rVV10 single point in VASP, after a rough start in RPBE, 15 runs (93 to 98 atoms): 589 to 2,598 s each on 32 vCPUs (AMD EPYC, Intel Xeon).", "r²SCAN+rVV10 relaxation of a molecule in VASP, with the learned potential PET-MAD choosing the steps (5 atoms): 182 s on 8 vCPUs (AMD EPYC).", "r²SCAN+rVV10 single point of a molecule in VASP, after a rough start in RPBE (5 atoms): 83 s on 8 vCPUs (Intel Xeon).", "r²SCAN+rVV10 search for saddles and their ends in VASP, with the learned potential PET-MAD choosing the steps (98 atoms): 26,138 s on 32 vCPUs (Intel Xeon).", "rev-vdW-DF2 single point in VASP, after a rough start in RPBE, 7 runs (93 to 98 atoms): 975 to 1,683 s each on 16 vCPUs (AMD EPYC, Intel Xeon).", "RPBE single point in VASP, after a rough start in RPBE, 7 runs (93 to 98 atoms): 306 to 1,268 s each on 16 vCPUs (AMD EPYC, Intel Xeon).", "HSE06-D3(BJ) single point in VASP, after a rough start in RPBE, 7 runs (93 to 98 atoms): 1,097 to 2,871 s each on 32 vCPUs (AMD EPYC, Intel Xeon).", "rev-vdW-DF2 single point of a molecule in VASP, after a rough start in RPBE (5 atoms): 37 s on 8 vCPUs (AMD EPYC).", "RPBE single point of a molecule in VASP, after a rough start in RPBE (5 atoms): 20 s on 8 vCPUs (AMD EPYC).", "HSE06-D3(BJ) single point of a molecule in VASP, after a rough start in RPBE (5 atoms): 31 s on 8 vCPUs (AMD EPYC).", "r²SCAN+rVV10 force constants by finite differences in VASP, 8 runs (93 to 98 atoms): 6,738 to 14,216 s each on 32 vCPUs (AMD EPYC).", "r²SCAN+rVV10 force constants by finite differences in VASP (5 atoms): 788 s on 8 vCPUs (AMD EPYC).", "r²SCAN+rVV10 search for a saddle and its ends in VASP, with the learned potential PET-MAD choosing the steps (98 atoms): 12,109 s on 32 vCPUs (Intel Xeon)."]}